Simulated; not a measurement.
{"formula": "Ge2OF4", "space_group": "Cc", "property": "spin–orbit splittings at the band edges", "method": {"name": "r²SCAN with spin–orbit coupling", "program": "dft", "known_error": "In our tests on 11 semiconductors with no atom heavier than tellurium, r²SCAN's split-off energies were typically 5% under the measured ones (in Carrier and Wei, arXiv:cond-mat/0403409), while its gaps are usually too narrow, and its spin splittings have had only one test against measurement (Sakano et al., arXiv:1205.3005)."}, "notes": ["The bands, and so the gap, were made self-consistent with spin–orbit coupling, with no atom moved.", "Coordinates of k are in the reciprocal axes of the conventional cell.", "The remaining notes are on the crystal's structure and ground state.", "The gap of a halide in r²SCAN+rVV10 is typically 25 to 35% too narrow, by our tests."], "caution": "The crystal's structure or ground state is in some doubt; see the notes after the results.", "structure": {"cell": {"a": 5.458, "b": 18.703, "c": 5.25, "beta": 121.46}, "sites": [["Ge", "4a", 0, 0.0539, 0], ["Ge", "4a", 0.0361, 0.335, 0.6985], ["O", "4a", 0.249, 0.1264, 0.1844], ["F", "4a", 0.0463, 0.3283, 0.3803], ["F", "4a", 0.1176, 0.253, 0.8659], ["F", "4a", 0.2304, 0.0105, 0.8584], ["F", "4a", 0.3431, 0.3844, 0.9287]], "relaxed_in": "r²SCAN+rVV10", "starting_structure": "a calculated one from the Alexandria database"}, "values": {"r²SCAN_gap_without_the_coupling_eV": 4.34, "r²SCAN_gap_with_the_coupling_eV": 4.34, "valence_top_at": "near k = (0.47, 0.83, −0.01)", "conduction_bottom_at": "near k = (0.01, 0.96, −0.02)", "valence_spin_splitting_meV": 0, "conduction_spin_splitting_meV": 1, "conduction_spin_splitting_coefficient_α_eV_Å": "under 0.05"}, "ground_state": {"method": "r²SCAN+rVV10", "program": "dft", "energy_above_hull_meV_per_atom": 121, "magnetic_order": "none"}, "notes_on_the_results": {"notes": ["Without the coupling, neither edge is a threefold level that lies clear of the other bands, so no split-off energy is given.", "Spins at the valence edge: the band's two branches lie within 1 meV of each other. The edge lies 0.123 Å⁻¹ from the zone-boundary point k = (0.5, 0.5, 0), where time reversal makes them meet, and 1.6 meV higher than the band there. That is more than the splitting, so the edge has been moved by something else, and no linear coefficient describes it.", "Spins at the conduction edge: the band's two branches lie 1.4 meV apart. The edge lies 0.025 Å⁻¹ from the zone-boundary point k = (0, 1, 0), where time reversal makes them meet, and under 1 meV lower than the band there. Near that point they have no splitting that is linear in k, or one with a coefficient under 0.05 eV Å. The fit gives about 0.034, which is too small to be resolved here.", "The remaining notes are on the crystal's structure and ground state.", "The crystal's relaxation moved far from the starting structure."]}, "run_times": {"this_property": ["r²SCAN single point (14 atoms, 48 k-points): 12 s on 4 vCPUs (AMD EPYC).", "r²SCAN single point (14 atoms, 189 k-points): 11 s on 16 vCPUs (AMD EPYC).", "r²SCAN single point with band energies (14 atoms, 48 k-points, bands at 86 k-points): 13 s on 16 vCPUs (AMD EPYC).", "r²SCAN single point with band energies (14 atoms, 48 k-points, bands at 15 k-points): 17 s on 4 vCPUs (AMD EPYC).", "r²SCAN+SOC single point with band energies (14 atoms, 48 k-points, with a search for the band edges over many further k-points): 32 s on 16 vCPUs (AMD EPYC).", "Together these used 17 vCPU-minutes."]}}